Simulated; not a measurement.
{"step": "CH2CO* + O* → CHCO* + OH*", "face": "Pt(111)", "about": "Part of a network of reactions for the thermal atomic layer deposition of Pt on itself. The slab was cut from the crystal at rev-vdW-DF2's lattice (a = 3.954 Å), and is 6.8 Å thick, with its lowest 50% of atoms held. In rev-vdW-DF2's tests of this slab with Cl, CO and an adatom, a finer k-mesh than the energies' moved an energy of adsorption by up to 0.02 eV (1.5%), a wider cell (where the site was the same) by 0.03 eV (1.7%), and more held layers by 0.04 eV (2.7%), where the percentages are of those energies' mean size.", "method": "Plane-wave PAW DFT in our DFT code. rev-vdW-DF2 made the structures and vibrations, from starts that learned potentials proposed, and r²SCAN+rVV10, optB88-vdW and RPBE are single points on those structures. optB88-vdW is close kin to rev-vdW-DF2, so their agreement shows little, and RPBE has no dispersion, so it binds large fragments too weakly. A star marks what is adsorbed. Each fragment is alone in its cell on a clean face, where a film that grows is crowded and rough. Energies are electronic, with no zero-point energy unless they say so. The slab is Pt76, with its lowest 38 atoms held, in a cell of 1.29 nm² by 22.5 Å, with a dipole correction. Its k-mesh is 2×2 shifted for structures and 3×3 shifted for energies, which are extrapolated from a Gaussian smearing of 0.2 eV. Each energy had a search for lower electronic states. rev-vdW-DF2's also tested for a magnet, and the other methods have spin only where it found one. Wavenumbers are with the slab held still, so by the reduced mass the stretch of a bond to one of its atoms is too low, by up to about half where that atom is much the lighter. Reactants and products are each at their lowest found, and apart, from runs that aren't among those timed here. Atoms count as bonded within 1.22 times the sum of their covalent radii plus 0.1 Å, and hollows of different stacking aren't told apart.", "search": "The learned potential PET-MAD began 18 scans and 40 guesses with the bonds half made, and refined the lowest, which it also tried at 24 other places. Another learned potential climbed from 32 copies of the lowest tops. DFT tried 3 of the lowest paths, and a lower one may exist. Moves between sites and conformers are taken to be faster than the step. One calculator jumped between all these structures, which is the likely cause of any warning on its trajectory's energy.", "known_errors": ["Against 15 barriers of small molecules on Ru, Rh, Ir and NiAl, derived from measurements (three are those of functionals that match molecular beams, one of them RPBE), the mean absolute error was 0.41 eV (46% of the mean size) in rev-vdW-DF2, 0.50 (55%) in r²SCAN+rVV10, 0.35 (39%) in optB88-vdW and 0.16 (18%) in RPBE. On average rev-vdW-DF2 put the 7 from the gas 0.56 eV (77%) too low, the 5 splittings on the surface 0.29 eV (31%) too low and the 3 recombinations 0.28 eV (22%) too high. In rev-vdW-DF2, 29 differences between them of over 0.2 eV (0.87 on average) were 58% off, and 86% had the right sign. So rev-vdW-DF2 missed our pass mark (0.2 eV and 25%, with differences under 50% off and 85% right in sign). RPBE met it. Trends between faces are barely tested. No measured case had a halogen, a precursor or a large ligand, or was on Mo or a silicide.", "A random 162 steps were searched again on PET-MAD alone, about three times as hard and from another seed. In rev-vdW-DF2 its top was over 0.1 eV lower (about 14% of a typical barrier) in 24, and that much higher in 11. Only 10 of the lower ones were converged saddles that lead to the products, and those were at most 0.5 eV lower.", "As a test of the program alone, VASP made r²SCAN+rVV10 single points on the same structures for 1099 steps of smaller fragments without spin. Its barriers differed from our DFT code's by a mean 0.004 eV (0.6% of their mean size), and by at most 0.03."], "outcome": "The top is a saddle that was converged on DFT's forces, with a negative curvature along its mode. DFT relaxations from its two sides gave the structures before and after it. Those could stop at 0.05 eV/Å, so either may be a shelf and no true minimum.", "top_above_the_reactants_eV": {"rev-vdW-DF2": 1.23, "r²SCAN+rVV10": 1.36, "optB88-vdW": 1.29, "RPBE": 1.28, "range": "0.13 eV, 10% of their mean size (0.13 eV without RPBE)"}, "reaction_energy_eV": {"rev-vdW-DF2": -0.03, "r²SCAN+rVV10": -0.03, "optB88-vdW": 0.03, "RPBE": -0.03, "range": "0.06 eV, of values near zero (0.06 eV without RPBE)", "signs": "too near zero to tell"}, "rates": {"about": "By transition-state theory, at kT/h over the highest in free energy of the top and the two sides, with no tunnelling, diffusion or count of equivalent paths. Where two fragments meet, a constant is per site, and is to be multiplied by both coverages. The adsorbate's atoms vibrate harmonically on a rigid slab, with imaginary modes and those under 50 cm⁻¹ raised to that, which understates the entropy of what is loosely bound.", "°C": [200, 300, 400], "forward": {"rev-vdW-DF2_zero_point_change_to_the_top_eV": -0.15, "rev-vdW-DF2_prefactor_over_the_top_at_300_°C_per_s": "5.8e+12", "log10_rate_constant_per_s": {"rev-vdW-DF2": [1.2, 3.3, 4.7], "r²SCAN+rVV10": [-0.2, 2.1, 3.8], "optB88-vdW": [0.6, 2.8, 4.3], "RPBE": [0.7, 2.8, 4.4], "range": [1.4, 1.2, 0.9], "range_without_RPBE": [1.4, 1.2, 0.9]}}, "backward": {"rev-vdW-DF2_zero_point_change_to_the_top_eV": -0.14, "rev-vdW-DF2_prefactor_over_the_top_at_300_°C_per_s": "6.0e+12", "log10_rate_constant_per_s": {"rev-vdW-DF2": [0.8, 2.9, 4.4], "r²SCAN+rVV10": [-0.6, 1.8, 3.5], "optB88-vdW": [0.8, 2.9, 4.4], "RPBE": [0.3, 2.5, 4.1], "range": [1.4, 1.1, 0.9], "range_without_RPBE": [1.4, 1.1, 0.9]}}}, "in_rev-vdW-DF2": {"apart": {"CH2CO*": "C to 1 Pt (×2)", "O*": "O to 3 Pt", "CHCO*": "C to 2 Pt; C to 1 Pt", "OH*": "O to 2 Pt"}, "along_the_path": {"before": {"eV_against_the_top_on_the_structures_mesh": -0.74, "parting_C1–H2_Å": 1.1, "forming_H2–O6_Å": 2.71, "bonded": "C to 1 Pt (×2); O to 3 Pt"}, "top": {"eV_against_the_top_on_the_structures_mesh": 0.0, "parting_C1–H2_Å": 1.38, "forming_H2–O6_Å": 1.23, "bonded": "C to 1 Pt (×2); O to 2 Pt"}, "after": {"eV_against_the_top_on_the_structures_mesh": -1.16, "parting_C1–H2_Å": 2.93, "forming_H2–O6_Å": 0.98, "bonded": "C to 2 Pt; C to 1 Pt; O to 2 Pt"}}, "at_the_top": {"bonds_to_the_slab_Å": {"C1–Pt(s)": [2.03], "C4–Pt(s)": [2.07], "O6–Pt(s)": [2.04, 2.06]}, "own_bonds_Å": {"C1–H2": 1.38, "C1–H3": 1.1, "C1–C4": 1.45, "C4–O5": 1.2, "H2–O6": 1.23}, "bader_charge_e": -0.6, "bader_charges_e": {"C1": -0.21, "H2": 0.42, "H3": 0.09, "C4": 0.91, "O5": -1.02, "O6": -0.78}, "work_function_eV": {"clean": 5.95, "with_it": 6.02}, "d_band_centre_of_the_bonded_atoms_when_clean_eV": -2.18, "largest_move_of_a_slab_atom_Å": 0.18, "wavenumbers_cm-1": "1311i 62 162 206 258 326 401 443 498 570 642 740 915 1050 1164 1297 1730 2995", "structure_Å": "C1 0.00 0.00 1.95; H2 0.48 -1.29 1.92; H3 -0.78 0.20 2.70; C4 1.18 0.84 2.08; O5 1.83 1.25 2.99; O6 1.01 -2.33 1.53; Pt(s) -0.60 -0.24 0.02; Pt(s) 1.78 1.28 0.14; Pt(s) -0.13 -3.23 0.09; Pt(s) 2.22 -1.59 0.03"}}, "run_times": ["a search for a fragment's poses with the learned potential PET-MAD (81 atoms): 459 s on 16 vCPUs (Intel Xeon).", "a search for a step's saddles with the learned potential PET-MAD (82 atoms): 1,222 s on 16 vCPUs (Intel Xeon).", "rev-vdW-DF2 search for a saddle and its ends in our DFT code, with the learned potential PET-MAD choosing the steps, 2 runs (82 atoms): 514 to 1,664 s each on 16 vCPUs (AMD EPYC, Intel Xeon).", "rev-vdW-DF2 relaxation of a slab in our DFT code (76 atoms): 85 s on 16 vCPUs (Intel Xeon).", "rev-vdW-DF2 single point on a slab in our DFT code, with a search for lower electronic states, 3 runs (76 to 82 atoms): 46 to 498 s each on 16 vCPUs (AMD EPYC, Intel Xeon).", "r²SCAN+rVV10 single point on a slab in our DFT code, with a search for lower electronic states, 2 runs (76 to 82 atoms): 208 to 284 s each on 16 vCPUs (AMD EPYC).", "optB88-vdW single point on a slab in our DFT code, with a search for lower electronic states, 2 runs (76 to 82 atoms): 71 to 187 s each on 16 vCPUs (AMD EPYC, Intel Xeon).", "RPBE single point on a slab in our DFT code, with a search for lower electronic states, 2 runs (76 to 82 atoms): 67 to 78 s each on 16 vCPUs (AMD EPYC).", "searches for saddles and their ends with a learned potential, and not DFT (82 atoms): 12 s on one shared H100.", "rev-vdW-DF2 force constants of an adsorbate by finite differences in our DFT code (82 atoms): 2,652 s on 16 vCPUs (Intel Xeon)."]}